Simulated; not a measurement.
{"formula": "UCr5P3", "space_group": "P2_1/m", "property": "magnetic ground state among collinear orders", "method": {"name": "r²SCAN", "program": "dft", "known_error": "On compounds of Ce, Yb and the actinides in our tests, it told rightly whether a magnet has a net moment or is an antiferromagnet in 29 of 41, and gave moments to 30 of 43 that have no magnetic order."}, "notes": ["The moments are spins alone, and a site's is that within a sphere whose radius is about 0.4 of its atom's shortest bond.", "A label such as Cr1 counts that element's sites, in the structure's order.", "The values with spin–orbit coupling rest on a further run, with no atom moved and the spins started along c. All the others leave it out.", "r²SCAN puts the magnetic metals Cr, Fe and Co too low in energy beside many of their compounds, so one that has been made can seem unstable, most of all where that element is among its competing phases.", "A partly filled 5f shell has several states in r²SCAN, and a calculation can end in one that is up to 0.1 eV per atom above the lowest, with another gap and another ranking of the magnetic orders. In our tests, r²SCAN's volumes for metals with moments on uranium ran from 4% too small to 7% too large.", "The moments on uranium are the spins alone, without the orbital moment, which opposes the spin and is usually as large or larger. The real moments on uranium, and their order, may be quite different, and in many such metals they vanish.", "DFT can miss strong correlation in the 5f bands of uranium, so the real states at the Fermi level may be quite different.", "r²SCAN can give a metal moments that are too large, or that the real one lacks, and can choose the wrong order.", "r²SCAN's large moments on Cr made several metals' volumes over 5% too large in our tests."], "caution": "Some of these results are doubtful; see the notes after them.", "values": {"magnetic_order": "antiferromagnetic", "kind_of_order_is_decided_in_this_method": true, "net_moment_μB_per_formula_unit": 0.0, "site_moments_μB": {"U": [1.93, -1.93], "Cr1": [2.58, -2.58], "Cr2": [1.67, -1.67], "Cr3": [2.54, -2.54], "Cr4": [2.87, -2.87], "Cr5": [2.33, -2.33]}, "with_spin_orbit": {"sizes_of_spin_moments_μB": {"U": 1.75, "Cr": {"from": 1.67, "to": 2.88}}}, "without_it_on_the_same_k_points": {"sizes_of_spin_moments_μB": {"U": 1.93, "Cr": {"from": 1.67, "to": 2.87}}}, "list_of_orders": [{"order": "the ground state's order (spins opposed in all of the Cr2–Cr2 pairs at 2.55 Å, all of the Cr2–Cr5 pairs at 2.59 Å, none of the Cr1–Cr3 pairs at 2.75 Å, none of the Cr2–Cr4 pairs at 2.75 Å and all of the Cr1–U pairs at 3.15 Å)", "energy_meV_per_magnetic_atom": -171}, {"order": "spins opposed in all of the Cr2–Cr2 pairs at 2.55 Å, all of the Cr2–Cr5 pairs at 2.59 Å, all of the Cr1–Cr3 pairs at 2.75 Å, none of the Cr2–Cr4 pairs at 2.75 Å and none of the Cr1–U pairs at 3.15 Å", "energy_meV_per_magnetic_atom": -148}, {"order": "spins opposed in all of the Cr2–Cr2 pairs at 2.55 Å, all of the Cr2–Cr5 pairs at 2.59 Å, none of the Cr1–Cr3 pairs at 2.75 Å, none of the Cr2–Cr4 pairs at 2.75 Å and none of the Cr1–U pairs at 3.15 Å", "energy_meV_per_magnetic_atom": -147}, {"order": "spins opposed in none of the Cr2–Cr2 pairs at 2.55 Å, none of the Cr2–Cr5 pairs at 2.59 Å, none of the Cr1–Cr3 pairs at 2.75 Å, none of the Cr2–Cr4 pairs at 2.75 Å and all of the Cr1–U pairs at 3.15 Å (0.2 to 2.7 μB on Cr)", "energy_meV_per_magnetic_atom": 0}]}, "structure": {"cell": {"a": 7.212, "b": 3.736, "c": 9.706, "beta": 100.12}, "sites": [["U", "2e", 0.1922, 0.25, 0.2769], ["Cr", "2e", 0.0804, 0.25, 0.5894], ["Cr", "2e", 0.3821, 0.25, 0.008], ["Cr", "2e", 0.4603, 0.25, 0.5832], ["Cr", "2e", 0.6825, 0.25, 0.2268], ["Cr", "2e", 0.8678, 0.25, 0.9927], ["P", "2e", 0.1027, 0.25, 0.8436], ["P", "2e", 0.5682, 0.25, 0.8332], ["P", "2e", 0.7492, 0.25, 0.4874]], "relaxed_in": "r²SCAN", "starting_structure": "a calculated one from the Materials Project"}, "ground_state": {"method": "r²SCAN", "program": "dft", "energy_above_hull_meV_per_atom": 1}, "notes_on_the_results": {"notes": ["By their coarse meshes of k-points, the list's energies can be several meV off.", "Spins are opposed in all of the Cr2–Cr2 pairs at 2.55 Å and in all of the Cr2–Cr5 pairs at 2.59 Å. The spins form alternating (010) layers, 1.9 Å apart.", "This is the lowest state found from 73 collinear starts. The list's distances and energies, per U or Cr atom, are from rougher runs with fewer k-points, on one structure close to the final one. With the two compared states relaxed and with the full k-points, this state lies 127 meV per U or Cr atom below the state that parallel spins led to. Some spins of a parallel start turned over by themselves, so there is no relaxed parallel state to compare with. The list leaves out further states, from −145 up."]}}